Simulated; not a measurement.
{"formula": "RbNbO3", "space_group": "P4mm", "property": "point defect", "of": {"defect": "O vacancy", "site": ["O", "2c", 0.5, 0, 0.5974]}, "method": {"name": "DD-RSH-CAM supercell at one k-point, with the atoms held where r²SCAN left them after a search in PBEsol, and corrected for its size", "program": "VASP 6.6.1, with our DFT code for the band gap and the permittivities, and pydefect 0.10.1 for the correction", "known_error": "Seven anion vacancies' levels were 0.2 eV from measured ones on average."}, "notes": ["The remaining notes are on the crystal's structure and ground state.", "The measured crystal that matches it was made under high pressure, and may be only metastable at normal pressure.", "A real form can lie above another if it is made at high pressure or temperature. DFT can also misrank two forms, as r²SCAN puts rutile above anatase, and hcp Co above bcc.", "The gap in r²SCAN is typically 20 to 30% too narrow, by our tests."], "caution": "Some of these results are doubtful; see the notes after them.", "structure": {"cell": {"a": 3.837, "c": 5.506}, "sites": [["Rb", "1a", 0, 0, 0], ["Nb", "1b", 0.5, 0.5, 0.5083], ["O", "1b", 0.5, 0.5, 0.1854], ["O", "2c", 0.5, 0, 0.5974]], "relaxed_in": "r²SCAN", "starting_structure": "a measured one from the Crystallography Open Database"}, "values": {"host_band_gap_eV": 4.61, "stable_charges": [2, 1, 0], "further_charges_may_be_stable": true, "transition_levels": [{"charges": "+2/+1", "above_valence_band_eV": 4.0, "below_conduction_band_eV": 0.61}, {"charges": "+1/0", "above_valence_band_eV": null, "below_conduction_band_eV": null}]}, "ground_state": {"method": "r²SCAN", "program": "our DFT code", "energy_above_hull_meV_per_atom": 19, "magnetic_order": "none"}, "notes_on_the_results": {"notes": ["Charges from +2 to 0 were calculated, in a supercell of 50 atoms whose images lie 10.2 Å apart. There, at one mean-value k-point, away from Γ, VASP relaxed seven defect structures with PBEsol, and then, with r²SCAN, the best at each charge that the defect held. A relaxation stops, often at its first step in the second functional, once it is predicted to gain under 4 meV more in the first or 8 meV in the second, and that gain is counted. One that runs out of steps may have up to 50 meV left. The size correction (after Kumagai and Oba) uses a static permittivity of 6 to 42 by axis. Of two sites it is on the one that is lowest at a charge of +2, by 0.83 eV in PBEsol. Its other charges were started only there, and on another site its levels may differ.", "VASP then ran DD-RSH-CAM on two of the defect's structures and on the perfect cell, with the atoms held. Those are the states that were stable in r²SCAN or might become so, and the hybrid hasn't tested any other charge. The valence-band top is the perfect cell's highest level, moved by r²SCAN's step from its k-point to the true top, and the gap of 4.6 eV is DD-RSH-CAM's by our DFT code. DD-RSH-CAM's share of exact exchange falls from 100% at short range to 26% at long range, which is the inverse of the crystal's electronic permittivity, and is half way between at 0.4 Å. Where a band edge is made of d levels whose shell isn't full, DD-RSH-CAM's gap can be far too wide: by 1 to 3 eV in the monoxides from MnO to NiO (Liu et al., 2020, J. Phys.: Condens. Matter 32, 015502). In our tests it is 0.7 eV too wide in TiO₂, whose shell is empty, and in LiCoO₂, whose cobalt has no moment, it is 6.5 eV where HSE06 gives 4.2.", "As the Fermi level rises through the gap, the defect's charge goes from +2 to +1, then 0. (+2/+1) lies 4.00 eV above the valence-band top and 0.61 eV below the conduction-band bottom. (+1/0) isn't settled: at a charge of 0, a further electron may well be held like the one before it, but this method can't show by how much. It isn't known whether the defect can turn negative.", "Counting from the valence-band top, the study from r²SCAN's energies, in HSE06's gap of 3.1 eV, has (+2/+1) at 2.82 eV; (+1/0) not settled. That puts (+2/+1) 0.24 eV below HSE06's conduction-band bottom. That study's energy at a charge of +1 isn't plain r²SCAN's, whose self-interaction tends to spread a carrier. The trapped electron's energy is taken from its orbital, as calculated in the same structure without that carrier.", "At a charge of +2, its 2 nearest Nb (at first 1.98 Å away) move about 0.3 Å outwards. At a charge of +1, with one unpaired electron and 80% of the atoms' spin on one Nb, its 2 nearest Nb (at first 1.98 Å away) move about 0.25 Å outwards.", "The remaining notes are on the crystal's structure and ground state.", "The crystal's relaxation moved far from the starting structure.", "Its volume ends 17% larger and its cell's c ends 28% longer than in the measured structure from which it began, which is beyond the usual error.", "The crystal lies 19 meV per atom above another structure of this formula, a measured one (COD 1530739) in space group P-1."]}, "run_times": {"this_property": ["Our DFT code, r²SCAN DFPT permittivity and Born charges with their ground state (5 atoms, 100 k-points, further k-points of its own for the field's response): 26 s on 4 vCPUs (Intel Xeon).", "Our DFT code, RPA@r²SCAN dielectric matrix at one q-point with its ground state (5 atoms, 4 k-points, 728 empty bands, 150 eV screening cutoff): 12 s on 4 vCPUs (Intel Xeon).", "Our DFT code, DD-RSH-CAM single point (5 atoms, 108 k-points): 15 s on 16 vCPUs (Intel Xeon).", "Our DFT code, DD-RSH-CAM's screened stand-in single point with band energies (5 atoms, 108 k-points, bands at 2 k-points): 17 s on 16 vCPUs (Intel Xeon).", "Our DFT code, r²SCAN single point (5 atoms, 100 k-points): 6 s on 4 vCPUs (Intel Xeon).", "Our DFT code, HSE06 single point with band energies (5 atoms, 108 k-points, bands at 2 k-points): 11 s on 16 vCPUs (AMD EPYC).", "Our DFT code, r²SCAN single point with band energies (5 atoms, 216 k-points, bands at 4 k-points): 11 s on 4 vCPUs (Intel Xeon).", "Our DFT code, r²SCAN DFPT Γ-point phonons, permittivity and Born charges with their ground state (5 atoms, 100 k-points, further k-points of its own for the field's response): 63 s on 4 vCPUs (Intel Xeon).", "pydefect, finite-size charge corrections, 10 runs: 2 to 5 s each on 4 vCPUs, summing to 32 s.", "Its runs, timed or not, include those on the perfect crystal, and the semilocal search for the defect's structures."]}}